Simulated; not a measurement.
{"material": "amorphous SiO₂/largely crystalline HfO₂ with an oxide layer of 50% Al and 50% Ga", "family": "dipole layers between amorphous silica and largely crystalline hafnia", "design": {"dopant": "Ga", "codopant": "Al", "share": 50}, "added_cations_1e14_per_cm2": {"Al": 3.63, "Ga": 3.63}, "method": "Learned potentials made this structure. NEP89 quenched the two films, and PET-MAD relaxed them, and then, with every mass set to 25 u, melted the middle of the stack at 5000 K, held it at 3200 K for 4.5 ps, cooled it to 1400 K in 9 ps and then to 100 K, and relaxed it. r²SCAN at 500 eV (PAW, Γ point, dipole correction) then relaxed it for up to 12 steps, towards 0.12 eV/Å. Atoms tagged 0 stayed where the potentials put them, and those tagged 2 moved as one body. The undoped stacks' and crystalline oxides' values were calculated beforehand in the DFT code, with the same PAW files. A threshold shift is the vacuum step of a blank, which is the same stack with a layer of HfO₂, less this stack's.", "check_against_measurements": "This method missed its check: for six elements, differences between mean shifts were 0.32 V off, where 0.25 was allowed and predicting no change gives 0.44. That supports a large change's direction, and not its size. The other quantities are unchecked. Measured with Al alone, in other stacks: +40 mV for each 10¹⁴/cm² (Suarez-Segovia et al., IEEE Electron Device Letters), and +0.12 V for 0.56 nm of its oxide (Zheng et al., IEEE Transactions on Electron Devices, 2022). No measured shift was compared for Ga.", "limits": "There is no silicon channel, gate metal or fixed charge, and the layer was put at the interface by hand. The potentials have no explicit long-range electrostatics. PET-MAD's energies favour large dipoles more than r²SCAN's do, so it probably exaggerates differences between layers. The slab's free faces can set its gap. The melt's height is fixed by an assumed volume for each oxide, which the added thickness mostly repeats.", "note": "This is one small glass. Its step scatters from glass to glass by 0.6 to 1.2 V, depending on the layer, so only the mean of many is a prediction. A state's shares are as the DFT code divides it among the atoms, and another division would give other shares.", "zero_of_the_shifts": "The blank only adds HfO₂ to HfO₂, which should shift nothing, yet its vacuum step lies 0.26 ± 0.05 V from that of the stack with no layer, for an unknown cause. So the zero of these shifts is unsure by about that much, and those from the blank were mostly more negative than the measured ones.", "threshold_shift_of_all_cells_V": {"mean": 0.173, "standard_error": 0.076, "cells": 128, "mean_from_the_stack_with_no_layer": 0.437}, "r2SCAN": {"vacuum_step_hafnia_less_silica_eV": -0.99, "slab_gap_eV": 3.817, "highest_filled_state_shares": {"Si": 0.0, "O": 0.95, "Hf": 0.04, "Ga": 0.0, "Al": 0.01}, "lowest_empty_state_shares": {"Si": 0.02, "O": 0.5, "Hf": 0.11, "Ga": 0.35, "Al": 0.01}, "threshold_shift_V": -0.985, "largest_force_left_eV_per_angstrom": 0.095, "dopants": {"Al": {"effective_coordination_number": 4.19, "oxygen_bond_angstrom": 1.793, "share_of_its_oxygens_on_Si": 0.4, "share_of_its_oxygens_on_Hf": 0.6}, "Ga": {"effective_coordination_number": 3.98, "oxygen_bond_angstrom": 1.861, "share_of_its_oxygens_on_Si": 0.2, "share_of_its_oxygens_on_Hf": 0.8}}, "Si_O_Si_bridges": 41, "oxygens_on_one_Si": 14, "O_O_bonds": 0}, "structure_from_the_learned_potentials": {"cell_angstrom": [10.5, 10.5, 29.0], "elements": "Si Si O O O Si O Si Si O O Si O O Si O O O O O O Si O O Si Si Si Si O O O Si O O O O Si O Si O O O O O Si O O O Si O O Si O Si O O Si O O O Si O Si O O O O O Si O Si O O O O Hf O Hf O Hf O O Hf O Hf Hf O O Hf O O O Hf O Hf O Hf O O O Hf O Hf O Hf Hf O Hf O O O O O O O O O O O O Hf O O O O Hf Hf O O Hf O O O Hf Hf Hf O Hf O O Hf O O O O Ga O O Al O Ga O Ga Al O O Al O O Al Ga O O O", "tags": "01101100010001111011011010111101100111011111110010010011101000001100010021211111222212222112121221111122111221211121212122121212122221222111221111111111111111111111", "positions_angstrom": [[5.265, 9.789, 6.462], [7.513, 5.795, 9.507], [10.291, 5.009, 17.609], [4.364, 3.748, 6.867], [8.604, 5.322, 10.599], [2.008, 5.456, 12.249], [2.082, 4.79, 7.517], [4.171, 7.804, 8.475], [0.012, 1.104, 7.189], [3.136, 9.556, 12.169], [4.382, 6.175, 8.194], [0.307, 8.926, 6.197], [2.952, 1.602, 7.672], [0.084, 0.227, 14.413], [9.208, 8.302, 11.617], [9.163, 8.902, 16.219], [6.968, 6.258, 13.181], [5.263, 8.869, 7.839], [9.79, 3.257, 11.421], [10.237, 9.404, 12.141], [6.665, 4.502, 8.987], [3.653, 8.106, 11.637], [1.788, 2.926, 9.412], [0.81, 10.486, 6.3], [10.383, 0.349, 12.825], [8.231, 9.89, 6.434], [4.407, 6.439, 16.623], [6.552, 7.318, 11.972], [2.979, 4.317, 11.636], [1.247, 0.986, 12.19], [0.596, 0.721, 8.687], [8.319, 10.324, 16.337], [9.003, 1.095, 12.402], [3.448, 6.298, 5.826], [4.139, 8.991, 5.536], [7.624, 8.546, 11.97], [2.724, 0.553, 11.713], [7.508, 2.362, 10.458], [2.056, 1.378, 9.005], [2.636, 6.945, 12.132], [9.374, 8.184, 10.016], [8.92, 1.967, 19.488], [6.533, 6.719, 10.439], [4.477, 3.759, 13.666], [10.045, 4.602, 10.573], [3.731, 1.737, 12.173], [1.498, 8.148, 5.406], [10.365, 4.466, 8.993], [8.426, 2.471, 11.82], [6.758, 9.815, 5.775], [2.825, 8.132, 7.617], [6.234, 3.184, 9.857], [8.307, 6.558, 8.286], [2.994, 7.885, 6.009], [3.876, 8.075, 10.032], [2.82, 0.507, 10.093], [4.12, 3.301, 12.128], [8.932, 0.849, 6.826], [9.6, 6.992, 12.454], [9.318, 9.075, 5.508], [3.603, 5.219, 7.087], [0.397, 2.699, 7.078], [4.455, 2.186, 7.473], [5.073, 0.924, 6.636], [5.375, 3.602, 11.168], [0.722, 5.408, 11.299], [5.297, 2.321, 8.872], [10.45, 8.149, 7.615], [1.056, 3.74, 8.187], [1.813, 5.012, 13.834], [9.045, 8.014, 8.445], [8.076, 9.159, 7.867], [2.154, 5.754, 23.534], [3.904, 2.442, 17.896], [9.149, 5.754, 23.531], [6.662, 4.317, 14.256], [2.14, 1.787, 19.394], [3.8, 5.893, 19.463], [4.842, 5.197, 17.629], [7.274, 0.811, 19.449], [9.142, 2.944, 23.59], [2.148, 0.503, 23.54], [0.4, 1.795, 23.168], [0.404, 0.542, 21.585], [7.444, 5.865, 19.478], [9.156, 9.633, 22.071], [9.154, 0.505, 23.542], [0.4, 3.268, 21.782], [3.901, 7.043, 23.166], [7.523, 7.372, 18.129], [2.116, 7.193, 19.796], [5.651, 8.193, 23.594], [5.856, 8.59, 18.2], [5.647, 0.503, 23.527], [9.232, 8.548, 18.483], [7.409, 0.536, 21.584], [2.152, 4.381, 22.063], [9.288, 7.096, 19.831], [2.364, 9.863, 19.992], [2.216, 4.049, 16.26], [3.913, 0.853, 19.472], [7.568, 4.282, 18.142], [9.147, 4.379, 22.065], [7.387, 5.79, 21.584], [0.469, 5.942, 19.413], [2.123, 8.66, 18.388], [2.024, 8.984, 16.157], [5.644, 4.383, 22.067], [2.154, 2.946, 23.591], [5.697, 9.915, 19.839], [2.151, 8.196, 23.592], [0.423, 7.489, 17.788], [2.15, 4.659, 19.773], [7.579, 9.853, 17.825], [7.406, 8.514, 21.782], [0.364, 2.602, 18.071], [5.646, 5.751, 23.545], [10.345, 3.018, 15.091], [3.889, 0.534, 21.579], [7.5, 3.168, 12.969], [5.652, 9.625, 22.063], [5.644, 2.944, 23.591], [9.258, 4.652, 19.978], [3.902, 8.51, 21.774], [9.321, 0.994, 16.726], [3.896, 1.794, 23.16], [0.296, 4.754, 15.696], [3.898, 3.258, 21.766], [5.645, 2.023, 19.836], [7.4, 7.043, 23.168], [0.404, 8.514, 21.772], [0.406, 5.791, 21.579], [7.394, 3.264, 21.772], [0.276, 0.975, 19.469], [0.404, 7.047, 23.162], [2.153, 9.632, 22.065], [3.906, 5.787, 21.582], [5.703, 3.346, 18.163], [3.186, 6.919, 17.614], [5.085, 7.843, 12.329], [7.397, 1.797, 23.162], [9.156, 8.193, 23.594], [10.425, 6.728, 15.019], [4.249, 5.791, 15.176], [7.21, 0.22, 15.285], [0.381, 8.246, 15.906], [8.426, 5.022, 14.979], [9.014, 9.933, 19.963], [6.001, 1.365, 15.866], [0.426, 9.887, 18.29], [3.117, 0.015, 16.147], [1.819, 1.31, 16.427], [8.836, 6.444, 13.94], [2.136, 2.665, 17.638], [6.11, 3.172, 15.763], [5.344, 7.733, 16.495], [0.178, 1.431, 15.704], [5.617, 4.657, 19.92], [4.5, 0.72, 15.344], [3.217, 4.45, 14.811], [9.285, 3.527, 18.439], [5.415, 7.208, 19.518], [3.876, 9.882, 17.891], [6.506, 1.527, 17.604]]}, "structure_after_r2SCAN": {"cell_angstrom": [10.5, 10.5, 29.0], "elements": "Si Si O O O Si O Si Si O O Si O O Si O O O O O O Si O O Si Si Si Si O O O Si O O O O Si O Si O O O O O Si O O O Si O O Si O Si O O Si O O O Si O Si O O O O O Si O Si O O O O Hf O Hf O Hf O O Hf O Hf Hf O O Hf O O O Hf O Hf O Hf O O O Hf O Hf O Hf Hf O Hf O O O O O O O O O O O O Hf O O O O Hf Hf O O Hf O O O Hf Hf Hf O Hf O O Hf O O O O Ga O O Al O Ga O Ga Al O O Al O O Al Ga O O O", "tags": "01101100010001111011011010111101100111011111110010010011101000001100010021211111222212222112121221111122111221211121212122121212122221222111221111111111111111111111", "positions_angstrom": [[5.265, 9.789, 6.462], [7.519, 5.796, 9.51], [10.528, 5.157, 17.465], [4.364, 3.748, 6.867], [8.619, 5.336, 10.599], [2.078, 5.477, 12.193], [2.082, 4.79, 7.517], [4.171, 7.804, 8.475], [0.012, 1.104, 7.189], [3.14, 9.581, 12.163], [4.382, 6.175, 8.194], [0.307, 8.926, 6.197], [2.952, 1.602, 7.672], [0.228, 0.309, 14.356], [9.249, 8.383, 11.581], [9.375, 9.022, 16.054], [7.047, 6.372, 13.156], [5.263, 8.869, 7.839], [9.825, 3.274, 11.393], [10.289, 9.479, 12.093], [6.665, 4.502, 8.987], [3.697, 8.15, 11.623], [1.789, 2.925, 9.409], [0.81, 10.486, 6.3], [10.45, 0.42, 12.781], [8.231, 9.89, 6.434], [4.667, 6.575, 16.45], [6.606, 7.406, 11.946], [3.017, 4.305, 11.593], [1.294, 1.062, 12.115], [0.596, 0.721, 8.687], [8.537, 10.448, 16.181], [9.045, 1.14, 12.405], [3.448, 6.298, 5.826], [4.139, 8.991, 5.536], [7.665, 8.644, 11.92], [2.768, 0.579, 11.679], [7.539, 2.351, 10.433], [2.056, 1.378, 9.005], [2.703, 6.96, 12.07], [9.41, 8.221, 9.991], [9.151, 2.133, 19.331], [6.562, 6.754, 10.433], [4.568, 3.784, 13.612], [10.066, 4.63, 10.572], [3.796, 1.741, 12.139], [1.498, 8.148, 5.406], [10.365, 4.466, 8.993], [8.458, 2.5, 11.792], [6.758, 9.815, 5.775], [2.825, 8.132, 7.617], [6.261, 3.173, 9.84], [8.307, 6.558, 8.286], [2.994, 7.885, 6.009], [3.903, 8.117, 10.019], [2.856, 0.508, 10.064], [4.175, 3.307, 12.1], [8.932, 0.849, 6.826], [9.638, 7.063, 12.391], [9.318, 9.075, 5.508], [3.603, 5.219, 7.087], [0.397, 2.699, 7.078], [4.455, 2.186, 7.473], [5.073, 0.924, 6.636], [5.419, 3.618, 11.141], [0.753, 5.424, 11.3], [5.297, 2.321, 8.872], [10.45, 8.149, 7.615], [1.056, 3.74, 8.187], [1.96, 5.096, 13.796], [9.045, 8.014, 8.445], [8.076, 9.159, 7.867], [2.413, 5.931, 23.359], [4.137, 2.582, 17.742], [9.409, 5.931, 23.356], [6.779, 4.458, 14.182], [2.365, 1.923, 19.223], [4.048, 6.05, 19.29], [5.088, 5.342, 17.465], [7.517, 0.96, 19.279], [9.402, 3.122, 23.415], [2.408, 0.68, 23.365], [0.66, 1.972, 22.993], [0.664, 0.719, 21.41], [7.687, 6.005, 19.305], [9.416, 9.81, 21.896], [9.414, 0.682, 23.367], [0.659, 3.445, 21.607], [4.161, 7.221, 22.991], [7.77, 7.512, 17.978], [2.369, 7.354, 19.607], [5.911, 8.371, 23.418], [6.091, 8.729, 18.025], [5.906, 0.68, 23.352], [9.481, 8.694, 18.32], [7.669, 0.714, 21.409], [2.412, 4.558, 21.888], [9.549, 7.259, 19.664], [2.657, 10.005, 19.808], [2.412, 4.189, 16.182], [4.163, 1.002, 19.296], [7.81, 4.415, 17.979], [9.406, 4.556, 21.89], [7.647, 5.967, 21.409], [0.724, 6.103, 19.241], [2.378, 8.816, 18.2], [2.252, 9.113, 15.958], [5.904, 4.56, 21.892], [2.413, 3.123, 23.416], [5.939, 10.067, 19.661], [2.411, 8.373, 23.417], [0.673, 7.639, 17.609], [2.404, 4.816, 19.601], [7.809, 9.976, 17.665], [7.666, 8.691, 21.606], [0.584, 2.723, 17.879], [5.906, 5.929, 23.37], [10.54, 3.125, 14.955], [4.149, 0.712, 21.404], [7.55, 3.242, 12.916], [5.912, 9.802, 21.888], [5.904, 3.121, 23.416], [9.507, 4.811, 19.809], [4.162, 8.687, 21.599], [9.523, 1.112, 16.622], [4.156, 1.971, 22.985], [0.487, 4.865, 15.545], [4.158, 3.435, 21.591], [5.902, 2.18, 19.677], [7.66, 7.22, 22.993], [0.664, 8.691, 21.596], [0.666, 5.968, 21.404], [7.654, 3.441, 21.597], [0.494, 1.124, 19.297], [0.664, 7.224, 22.987], [2.413, 9.809, 21.89], [4.165, 5.964, 21.408], [5.938, 3.482, 17.997], [3.448, 7.08, 17.425], [5.135, 7.926, 12.306], [7.657, 1.974, 22.987], [9.416, 8.371, 23.419], [10.582, 6.846, 14.902], [4.492, 5.877, 15.02], [7.436, 0.353, 15.124], [0.6, 8.386, 15.734], [8.571, 5.102, 14.894], [9.273, 10.1, 19.784], [6.217, 1.486, 15.711], [0.686, 10.038, 18.125], [3.34, 0.148, 15.948], [2.057, 1.448, 16.258], [8.949, 6.572, 13.929], [2.367, 2.796, 17.493], [6.272, 3.307, 15.686], [5.631, 7.843, 16.306], [0.386, 1.56, 15.617], [5.869, 4.817, 19.746], [4.726, 0.854, 15.15], [3.397, 4.555, 14.743], [9.528, 3.679, 18.283], [5.655, 7.362, 19.344], [4.128, 10.029, 17.682], [6.707, 1.63, 17.446]]}, "run_times": ["melt and quench of 2 cells with the learned potential PET-MAD, 64 runs (164 atoms): 2,013 to 5,082 s each on 4 vCPUs (AMD EPYC, Intel Xeon).", "r²SCAN relaxation, 128 runs (164 atoms): 107 to 628 s each on 16 vCPUs (AMD EPYC, Intel Xeon).", "HSE06 single point, 4 runs (164 atoms): 346 to 918 s each on 16 vCPUs (AMD EPYC, Intel Xeon)."]}